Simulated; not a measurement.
{"formula": "Au8Sn2Bi", "space_group": "C2/m", "property": "plasma frequency and Fermi velocity", "method": {"name": "r²SCAN", "program": "The DFT code and BoltzTraP2 26.3.1", "known_error": "In our tests on 28 metals, its plasma frequencies missed the measured ones by 13% in the median and were mostly too high, most of all in the magnets Fe and FeSn, at 1.7 and 2.6 times the measured."}, "notes": ["BoltzTraP2 interpolated the bands from 5201 irreducible k-points. The sums over the Fermi surface are at 300 K, without spin–orbit coupling. The plasma frequency is Drude's, unscreened. All electrons are taken to have one mean free path λ, which isn't calculated. Correlations that make electrons heavier are left out."], "caution": "The crystal's structure or ground state is in some doubt; see the notes after the results.", "values": {"plasma_frequency_eV": 5.04, "rms_fermi_velocity_1e5_m_per_s": 7.2, "resistivity_times_mean_free_path_1e-16_ohm_m2": 15.2, "lowest_plasma_frequency_eV": 4.35, "highest_plasma_frequency_eV": 5.6, "resistivity_times_mean_free_path_along_best_axis_1e-16_ohm_m2": 12.8, "resistivity_times_mean_free_path_along_worst_axis_1e-16_ohm_m2": 19.6}, "structure": {"cell": {"a": 14.608, "b": 3.793, "c": 9.332, "beta": 117.42}, "sites": [["Au", "4i", 0.0508, 0, 0.4097], ["Au", "4i", 0.2389, 0, 0.8808], ["Au", "4i", 0.3576, 0, 0.7159], ["Au", "4i", 0.4218, 0, 0.1784], ["Sn", "4i", 0.3093, 0, 0.3711], ["Bi", "2a", 0, 0, 0]], "relaxed_in": "r²SCAN", "starting_structure": "a calculated one from the Alexandria database"}, "ground_state": {"method": "r²SCAN", "program": "dft", "energy_above_hull_meV_per_atom": 69, "magnetic_order": "none"}, "notes_on_the_results": {"notes": ["The plasma frequency is 5.60 eV along b, 5.09 at 25° from the normal to the ab plane and 4.35 along [10−1], with a root mean square of 5.04. On their own k-mesh, these sums have 0.39 states per eV and atom at the Fermi level.", "The resistivity times λ is 12.8 × 10⁻¹⁶ Ω m² along b, 14.6 at 24° from the normal to the ab plane and 19.6 along [10−1], with a harmonic mean of 15.2.", "The remaining notes are on the crystal's structure and ground state.", "Started from a learned potential's guess instead, DFT relaxes the crystal into another form, with space group C2/m and 21.07 Å³ per atom, which is 6 meV per atom lower, and which the energy above the hull doesn't count."]}, "run_times": {"this_property": ["r²SCAN single point with band energies, 15 runs (11 atoms, 225 k-points): from 28 s (bands at 104 k-points) to 75 s (bands at 320 k-points) on 16 vCPUs, summing to 13 min.", "BoltzTraP2, band interpolation and Boltzmann transport, 4 runs (11 atoms, 6 bands): from 7 s (104 irreducible k-points) to 24 s (1,829 irreducible k-points) on 4 vCPUs (AMD EPYC), summing to 48 s.", "BoltzTraP2, band interpolation and Boltzmann transport (11 atoms, 6 bands, 5,201 irreducible k-points): 3.1 min on 32 vCPUs (AMD EPYC).", "Together these used 5.1 vCPU-hours."]}}